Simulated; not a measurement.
{"formula": "PbMgF4", "space_group": "Cmc2_1", "property": "Bader charges", "method": {"name": "r²SCAN, with Bader's analysis of the density", "program": "our DFT code", "known_error": "In our tests on over 100 crystals, our DFT code's and VASP's mean charges of an element differed by 0.01 e in the median, and by about 0.3 e at most, in perchlorates, where our DFT code's match a calculation with all the electrons."}, "notes": ["Sites are numbered by element in the order of the structure's list, and are given only where an element's atoms differ by 0.05 e or more.", "A Bader charge is not an oxidation state: in a salt it's usually smaller, and in an alloy it also counts how the atoms share the space.", "Our own script averages the atoms' charges, and gives any maximum of the density on a bond between two like atoms of a non-metal or metalloid to those atoms.", "The values leave out spin–orbit coupling.", "The remaining notes are on the crystal's structure and ground state.", "Without spin–orbit coupling, the gap in r²SCAN of a halide of Tl or Pb is typically about 10% too narrow.", "With spin–orbit coupling a gap in r²SCAN is usually too narrow, so it needn't be nearer the real one than the gap without."], "values": {"mean_charges_e": {"Pb": 1.64, "Mg": 1.79, "F": -0.86}, "charges_of_unlike_sites_e": {"F1": -0.89, "F2": -0.82, "F3": -0.84, "F4": -0.89}, "mean_basin_volumes_Å3": {"Pb": 20.5, "Mg": 4.4, "F": 14.0}}, "structure": {"cell": {"a": 4.011, "b": 14.451, "c": 5.6}, "sites": [["Pb", "4a", 0, 0.1583, 0], ["Mg", "4a", 0, 0.4146, 0.0378], ["F", "4a", 0, 0.0907, 0.5432], ["F", "4a", 0, 0.2981, 0.2381], ["F", "4a", 0, 0.3296, 0.7625], ["F", "4a", 0, 0.4711, 0.3589]], "relaxed_in": "r²SCAN", "starting_structure": "a calculated one, made by putting other elements into a structure from the Materials Project or the Crystallography Open Database and relaxing it with the learned potential PET-OMat"}, "ground_state": {"method": "r²SCAN", "program": "our DFT code", "energy_above_hull_meV_per_atom": 11, "magnetic_order": "none"}, "run_times": {"this_property": ["Our DFT code, r²SCAN single point with Bader charges (12 atoms, 216 k-points): 41 s on 4 vCPUs (Intel Xeon)."]}}